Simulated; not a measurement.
{"formula": "C12H9Ag3As2N2O12", "space_group": "P-1", "property": "one free layer's structure and bands, and the energy to peel it off the crystal", "method": {"name": "r²SCAN+rVV10, with HSE06 for the gap that is marked so", "program": "dft", "known_error": "In our tests its exfoliation energies lay within the wide scatter of measurements for three crystals and 35% under the one measurement for a fourth, the gaps of 11 monolayers were on average a fifth narrower than tunnelling spectra give on a substrate (which itself narrows them), and the ionisation energies of three dichalcogenides were within 0.15 eV of the usual values on a substrate, so that with the narrow gaps their affinities came out 0.4 to 0.6 eV too large, while wide-gap BN's ionisation energy was 1.5 eV too small. Those tests were all without HSE06."}, "notes": ["Here k is in the reciprocal vectors of the layer's cell.", "The layer's values leave out spin–orbit coupling.", "The shortest contact between the crystal's layers is O–H.", "The layer was relaxed with about 14 Å of vacuum between its images, keeping its symmetry, and wasn't tested for distortions or unstable vibrations. Its cell is converged to about 0.3% by its stress, with any steps made between relaxations in fixed cells.", "The space group and the ground state are the bulk crystal's, as are the sizes of the errors in the later notes, though their warnings about the method hold for the layer too.", "The remaining notes are on the crystal's structure and ground state.", "r²SCAN+rVV10 puts Cu's and Ag's filled d levels too high, so such a compound's gap is typically 0.6 to 1.1 eV too narrow, and can close."], "caution": "Some of these results are doubtful; see the notes after them.", "structure": {"free_layer": {"layer_group_in_its_standard_setting": "p-1", "cell": {"a": 6.57, "b": 8.222, "gamma": 99.82}, "columns": ["element", "x", "y", "height_Å"], "atoms": [["Ag", 0.7389, 0.9765, -1.549], ["Ag", 0.1705, 0.3982, -1.056], ["Ag", 0.4811, 0.7256, -0.048], ["Ag", 0.5189, 0.2744, 0.048], ["Ag", 0.8295, 0.6018, 1.056], ["Ag", 0.2611, 0.0235, 1.549], ["C", 0.769, 0.3578, -6.541], ["C", 0.2669, 0.7943, -6.46], ["C", 0.7662, 0.5255, -6.308], ["C", 0.263, 0.963, -6.29], ["C", 0.7652, 0.2525, -5.416], ["C", 0.2664, 0.6957, -5.298], ["C", 0.2576, 0.0296, -5.028], ["C", 0.7581, 0.5848, -5.022], ["C", 0.7575, 0.3128, -4.114], ["C", 0.2647, 0.7634, -4.018], ["C", 0.7521, 0.4778, -3.923], ["C", 0.2599, 0.9295, -3.893], ["C", 0.7401, 0.0705, 3.893], ["C", 0.2479, 0.5222, 3.923], ["C", 0.7353, 0.2366, 4.018], ["C", 0.2425, 0.6872, 4.114], ["C", 0.2419, 0.4152, 5.022], ["C", 0.7423, 0.9704, 5.028], ["C", 0.7336, 0.3043, 5.298], ["C", 0.2348, 0.7475, 5.416], ["C", 0.737, 0.037, 6.29], ["C", 0.2338, 0.4744, 6.308], ["C", 0.7331, 0.2057, 6.46], ["C", 0.231, 0.6422, 6.541], ["As", 0.2515, 0.0278, -2.168], ["As", 0.7313, 0.5614, -2.152], ["As", 0.2687, 0.4386, 2.152], ["As", 0.7484, 0.9722, 2.168], ["O", 0.7761, 0.3065, -7.794], ["O", 0.2675, 0.7352, -7.692], ["O", 0.7793, 0.0253, -6.748], ["O", 0.2645, 0.4591, -6.551], ["O", 0.7576, 0.9903, -4.605], ["O", 0.2456, 0.4365, -4.397], ["O", 0.871, 0.7544, -2.124], ["O", 0.0711, 0.147, -2.078], ["O", 0.4808, 0.5736, -1.834], ["O", 0.4895, 0.1284, -1.777], ["O", 0.8256, 0.4411, -1.026], ["O", 0.202, 0.8698, -0.986], ["O", 0.798, 0.1302, 0.986], ["O", 0.1744, 0.5589, 1.026], ["O", 0.5105, 0.8716, 1.777], ["O", 0.5192, 0.4264, 1.834], ["O", 0.9289, 0.853, 2.078], ["O", 0.129, 0.2456, 2.124], ["O", 0.7544, 0.5635, 4.397], ["O", 0.2424, 0.0097, 4.605], ["O", 0.7355, 0.5409, 6.551], ["O", 0.2207, 0.9747, 6.748], ["O", 0.7325, 0.2648, 7.692], ["O", 0.2239, 0.6935, 7.794], ["N", 0.7677, 0.0801, -5.586], ["N", 0.2587, 0.5209, -5.407], ["N", 0.7413, 0.4791, 5.407], ["N", 0.2323, 0.9199, 5.586], ["H", 0.7803, 0.187, -7.739], ["H", 0.2684, 0.6156, -7.596], ["H", 0.2611, 0.0383, -7.177], ["H", 0.7713, 0.6068, -7.165], ["H", 0.251, 0.16, -4.917], ["H", 0.7586, 0.7155, -4.864], ["H", 0.7572, 0.229, -3.281], ["H", 0.2698, 0.6835, -3.161], ["H", 0.0644, 0.8009, -1.285], ["H", 0.9356, 0.1991, 1.285], ["H", 0.7302, 0.3165, 3.161], ["H", 0.2428, 0.771, 3.281], ["H", 0.2414, 0.2845, 4.864], ["H", 0.749, 0.84, 4.917], ["H", 0.2287, 0.3932, 7.165], ["H", 0.7389, 0.9617, 7.177], ["H", 0.7316, 0.3844, 7.596], ["H", 0.2197, 0.813, 7.739]], "relaxed_in": "r²SCAN+rVV10"}, "bulk_crystal": {"cell": {"a": 6.477, "b": 8.326, "c": 17.148, "alpha": 78.27, "beta": 88.13, "gamma": 79.66}, "sites": [["Ag", "2i", 0.0265, 0.2231, 0.4925], ["Ag", "2i", 0.237, 0.4895, 0.5964], ["Ag", "2i", 0.3299, 0.9179, 0.4412], ["C", "2i", 0.2151, 0.3804, 0.1711], ["C", "2i", 0.2197, 0.3958, 0.2507], ["C", "2i", 0.2156, 0.5193, 0.1078], ["C", "2i", 0.2283, 0.5499, 0.2669], ["C", "2i", 0.2228, 0.6742, 0.1268], ["C", "2i", 0.231, 0.689, 0.2051], ["C", "2i", 0.262, 0.9226, 0.7361], ["C", "2i", 0.2672, 0.0793, 0.7495], ["C", "2i", 0.2792, 0.1011, 0.8279], ["C", "2i", 0.2732, 0.7858, 0.8001], ["C", "2i", 0.2858, 0.8069, 0.8772], ["C", "2i", 0.287, 0.9652, 0.8932], ["As", "2i", 0.2303, 0.8839, 0.6315], ["As", "2i", 0.2416, 0.5851, 0.3729], ["O", "2i", 0.0013, 0.6722, 0.3996], ["O", "2i", 0.0255, 0.1187, 0.3846], ["O", "2i", 0.2075, 0.2042, 0.0837], ["O", "2i", 0.2118, 0.5117, 0.0314], ["O", "2i", 0.2328, 0.0977, 0.2098], ["O", "2i", 0.2685, 0.3821, 0.7836], ["O", "2i", 0.289, 0.286, 0.9108], ["O", "2i", 0.2956, 0.9774, 0.9689], ["O", "2i", 0.298, 0.3931, 0.4381], ["O", "2i", 0.3258, 0.0257, 0.562], ["O", "2i", 0.3699, 0.6907, 0.6316], ["O", "2i", 0.4252, 0.6984, 0.3798], ["N", "2i", 0.2185, 0.2178, 0.1548], ["N", "2i", 0.2789, 0.2658, 0.8407], ["H", "2i", 0.2145, 0.2867, 0.2973], ["H", "2i", 0.2048, 0.3955, 0.0286], ["H", "2i", 0.2249, 0.7802, 0.0783], ["H", "2i", 0.2399, 0.8095, 0.2186], ["H", "2i", 0.2619, 0.1857, 0.7009], ["H", "2i", 0.2732, 0.6621, 0.7888], ["H", "2i", 0.293, 0.7029, 0.9272], ["H", "2i", 0.2977, 0.0949, 0.9702], ["H", "2i", 0.4365, 0.3344, 0.4174]], "relaxed_in": "r²SCAN+rVV10", "starting_structure": "a measured one from the Crystallography Open Database"}}, "values": {"exfoliation_energy_meV_per_Å2": 15.4, "exfoliation_energy_meV_per_atom": 10, "layer_band_gap_eV": 1.02, "layer_gap_is_direct": null, "layer_least_direct_gap_eV": 1.04, "layer_least_direct_gap_at": "a point near k = (0.1, −0.29)", "layer_band_gap_hse06_eV": 2.14, "layer_ionisation_energy_eV": 5.18, "layer_electron_affinity_eV": 4.17, "layer_magnetic_order": "none", "layer_thickness_between_outermost_nuclei_Å": 15.59, "layer_strain_when_freed_percent": {"least": -1.3, "greatest": 1.6}, "layer_spacing_in_the_crystal_Å": 16.79, "shortest_contact_between_layers_Å": 2.26}, "ground_state": {"method": "r²SCAN+rVV10", "program": "dft", "energy_above_hull_meV_per_atom": 417, "magnetic_order": "none"}, "notes_on_the_results": {"notes": ["The layer changes its shape when it's freed, with atoms moving by up to 0.7 Å.", "The layer's gap comes out indirect, with its valence top at k = (0, 0.5) and its conduction bottom at a point near k = (0.26, −0.31), but by under 0.1 eV, too little for the method to settle.", "In HSE06, by the DFT code, at the same positions and without spin–orbit coupling, the layer's gap is 2.14 eV, direct or nearly so. The crystal's gap in HSE06 is 2.18 eV."]}, "run_times": {"this_property": ["r²SCAN+rVV10 single point, 11 runs (80 atoms): from 18 s (24 k-points) to 33 s (12 k-points, cell with vacuum) on 16 vCPUs, summing to 4.2 min.", "r²SCAN+rVV10 relaxation in a fixed cell, 9 runs (80 atoms): from 47 s (12 k-points, cell with vacuum, 9 steps) to 2.0 min (12 k-points, cell with vacuum, 17 steps) on 16 vCPUs, summing to 11 min.", "r²SCAN+rVV10 single point with band energies, 2 runs (80 atoms, 12 k-points, cell with vacuum): 66 s (bands at 44 k-points) and 67 s (bands at 50 k-points) on 16 vCPUs (AMD EPYC).", "HSE06 single point with band energies, 2 runs (80 atoms, bands at 3 k-points): 44 s (8 k-points) and 73 s (6 k-points, cell with vacuum) on 32 vCPUs (AMD EPYC).", "Together these used 5.7 vCPU-hours."]}}